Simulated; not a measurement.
{"material": "amorphous Sn₇₄Si₂₆ oxide", "family": "amorphous oxide semiconductors", "design": {"base": "Sn", "second": "Si", "second_percent": 26, "third": null, "third_percent": 0, "fourth": null, "fourth_percent": 0}, "nominal_atomic_percent": {"O": 66.67, "Si": 8.67, "Sn": 24.67}, "method": "One cell of this glass, which learned potentials quenched from the melt and DFT then relaxed. One cell's values scatter about the glass's. Springs kept the hot anions from pairing. So fast a quench leaves more disorder than a real glass has, and the composition may really crystallise or unmix. VASP then calculated the cells in r²SCAN+rVV10 at one k-point, without spin. A cell counts as relaxed if no force is over 0.15 eV/Å. A learned potential proposes how the ions follow a strain or a field, and directions in which it slides are pinned. That can leave one cell's modulus a fifth too high. The moduli are Voigt's averages, an upper bound. Neighbours are counted within 1.32 times the cation's usual distance to its three nearest anions, and their means are over the cations. The mean bond length averages each kind of bond's median. The formation energy is from the elements' crystals and molecules, whose runs had their own cutoff and k-meshes, with no correction. The electrons' responses are plain r²SCAN's. The spectrum is of independent electrons on a finer mesh, with the empty bands raised by HSE06's shift. Tauc's line is fitted where α is 30,000 to 200,000 per cm, and no gap is given where it ends well below the cells' lowest transitions. The index is at 633 nm, from ε∞ in a finite field, with that spectrum's dispersion.", "check_against_measurements": {"summary": "Against measurements on dense films and bulk glasses of oxides and oxynitrides, this method's mean error, and its root-mean-square error in a change, were: density 1% low and 5% (45 cases); Young's modulus 18% low and 21% (29 cases); index 1% high and 3% (34 cases); dielectric constant κ 3% low and 37% (76 cases); Tauc gap 13% low and 23% (31 cases, and 1 with no value). Over amorphous materials of all sorts, they were 1% high and 2% for 50 bond lengths, and 1% high and 13% for 53 coordination numbers. No formation energy or thermal conductivity was compared.", "properties": {"density": {"bar": "met", "least_change_taken_as_resolved": "12%"}, "Young's modulus": {"bar": "missed, with an error in a change of 21% (23% among films), against a bar of 11% and 64% for predicting no change", "least_change_taken_as_resolved": "26%"}, "refractive index": {"bar": "missed, with an error in a change of 4.1% among films, against a bar of 3.5% and 19% for predicting no change", "least_change_taken_as_resolved": "7%"}, "dielectric constant κ": {"bar": "missed, with an error in a change of 37% (45% among films), against a bar of 15% and 90% for predicting no change", "least_change_taken_as_resolved": "57%"}, "mean bond length": {"bar": "missed, with an error in a change of 2.7% among films, against a bar of 2% and 22% for predicting no change", "least_change_taken_as_resolved": "4%"}, "mean coordination number": {"bar": "missed, with an error in a change of 13% (15% among films), against a bar of 10% and 69% for predicting no change", "least_change_taken_as_resolved": "17%"}}}, "atoms_in_the_cell": {"O": 68, "Si": 9, "Sn": 25}, "density_g_per_cm3": 5.195, "youngs_modulus_gpa": 90.921, "mean_coordination": 5.235, "mean_bond_length_angstrom": 1.98, "formation_energy_ev_per_atom": -1.984, "bulk_modulus_gpa": 68.398, "shear_modulus_gpa": 35.559, "failures": [], "structure_from_the_learned_potential": {"cubic_cell_side_angstrom": 11.128, "positions_angstrom": {"O": [[4.711, 10.113, 2.953], [11.102, 0.751, 5.396], [10.986, 6.715, 5.955], [0.451, 6.366, 8.677], [3.047, 0.507, 3.741], [5.858, 6.803, 8.276], [8.941, 4.278, 10.489], [10.28, 7.965, 1.001], [3.937, 5.539, 4.297], [4.946, 11.067, 5.538], [8.639, 1.453, 9.514], [7.172, 3.338, 5.126], [1.972, 3.502, 4.838], [8.634, 0.717, 6.555], [10.027, 9.863, 8.02], [1.076, 3.786, 2.044], [5.814, 5.797, 0.628], [10.274, 10.18, 2.853], [0.202, 5.468, 0.031], [5.689, 8.215, 10.6], [8.956, 5.248, 5.018], [8.342, 4.275, 7.412], [9.621, 0.189, 0.722], [5.983, 0.893, 9.945], [7.026, 10.549, 1.61], [6.75, 6.412, 3.627], [9.278, 3.221, 2.955], [8.648, 5.7, 1.731], [8.654, 6.934, 9.642], [9.294, 7.368, 3.786], [4.147, 10.127, 8.275], [10.668, 1.84, 7.792], [8.102, 7.152, 6.744], [2.483, 1.396, 6.524], [2.983, 6.681, 10.397], [3.882, 4.643, 9.056], [1.417, 10.863, 8.45], [10.405, 2.731, 0.743], [7.591, 8.194, 2.032], [6.777, 9.94, 7.684], [7.701, 10.071, 10.03], [1.392, 11.111, 0.751], [2.563, 8.035, 4.259], [2.537, 3.53, 11.069], [6.488, 4.514, 9.537], [0.005, 5.526, 3.57], [0.72, 1.381, 2.8], [5.571, 2.162, 7.417], [7.291, 9.465, 4.654], [4.964, 8.269, 5.914], [8.365, 0.815, 3.54], [2.113, 9.01, 1.876], [0.276, 8.978, 10.028], [4.429, 7.579, 2.272], [0.539, 1.592, 10.131], [9.749, 2.938, 5.652], [2.16, 6.373, 2.217], [0.831, 3.728, 8.827], [3.811, 4.173, 2.186], [5.512, 1.507, 3.4], [7.627, 2.258, 1.13], [6.481, 4.072, 2.337], [3.239, 1.698, 1.36], [4.463, 10.2, 0.359], [1.037, 8.556, 7.44], [5.174, 3.121, 0.09], [3.423, 1.716, 8.973], [2.312, 6.318, 6.852]], "Si": [[0.422, 9.65, 8.484], [10.142, 6.245, 4.667], [8.489, 3.94, 5.824], [8.084, 6.817, 2.811], [4.708, 0.271, 4.014], [10.012, 1.504, 6.319], [2.772, 7.77, 2.678], [0.865, 6.986, 7.208], [3.811, 3.168, 0.918]], "Sn": [[4.895, 6.31, 9.943], [3.6, 7.03, 5.589], [1.924, 5.1, 9.814], [5.222, 5.617, 2.646], [6.833, 8.523, 6.29], [10.372, 4.591, 1.749], [7.647, 0.615, 0.033], [7.226, 2.521, 3.338], [5.726, 8.965, 1.399], [5.069, 2.944, 9.144], [8.328, 9.901, 3.114], [8.432, 10.931, 8.284], [9.91, 1.361, 2.412], [5.59, 10.002, 9.566], [3.118, 10.772, 1.721], [7.156, 4.172, 0.369], [1.603, 1.589, 4.671], [1.519, 1.707, 8.362], [1.232, 2.088, 0.821], [10.105, 2.846, 9.684], [10.451, 7.103, 10.337], [7.666, 5.919, 8.283], [4.269, 0.67, 7.24], [11.043, 9.755, 0.95], [2.085, 4.8, 3.403]]}}, "structure_relaxed_by_dft": {"cubic_cell_side_angstrom": 11.126, "positions_angstrom": {"O": [[4.716, 10.103, 2.947], [11.099, 0.722, 5.398], [10.986, 6.723, 5.951], [0.442, 6.364, 8.677], [3.039, 0.489, 3.728], [5.841, 6.775, 8.273], [8.974, 4.287, 10.533], [10.25, 7.964, 0.995], [3.932, 5.537, 4.299], [4.926, 11.05, 5.542], [8.641, 1.464, 9.515], [7.181, 3.34, 5.154], [1.975, 3.474, 4.806], [8.626, 0.718, 6.557], [10.021, 9.869, 8.043], [1.07, 3.786, 2.027], [5.805, 5.798, 0.628], [10.284, 10.151, 2.862], [0.215, 5.482, 0.04], [5.684, 8.215, 10.597], [8.968, 5.246, 5.021], [8.4, 4.277, 7.428], [9.607, 0.173, 0.729], [5.98, 0.912, 9.937], [7.021, 10.558, 1.604], [6.736, 6.421, 3.627], [9.271, 3.242, 2.955], [8.622, 5.694, 1.721], [8.648, 6.932, 9.635], [9.289, 7.363, 3.778], [4.144, 10.13, 8.275], [10.666, 1.839, 7.786], [8.091, 7.14, 6.741], [2.475, 1.399, 6.516], [2.97, 6.696, 10.386], [3.905, 4.633, 9.084], [1.426, 10.865, 8.455], [10.401, 2.713, 0.743], [7.576, 8.197, 2.032], [6.779, 9.931, 7.676], [7.689, 10.076, 10.034], [1.386, 11.114, 0.748], [2.56, 8.032, 4.256], [2.537, 3.527, 11.065], [6.536, 4.477, 9.542], [0.011, 5.53, 3.562], [0.707, 1.386, 2.804], [5.577, 2.163, 7.41], [7.303, 9.484, 4.647], [4.972, 8.251, 5.9], [8.368, 0.819, 3.543], [2.105, 9.015, 1.874], [0.283, 8.972, 10.031], [4.421, 7.578, 2.255], [0.539, 1.598, 10.127], [9.765, 2.925, 5.635], [2.163, 6.367, 2.207], [0.833, 3.737, 8.822], [3.805, 4.17, 2.185], [5.506, 1.509, 3.414], [7.625, 2.265, 1.138], [6.473, 4.075, 2.362], [3.242, 1.693, 1.357], [4.461, 10.212, 0.345], [1.028, 8.56, 7.44], [5.189, 3.128, 0.101], [3.424, 1.73, 8.971], [2.312, 6.317, 6.863]], "Si": [[0.428, 9.652, 8.493], [10.146, 6.249, 4.66], [8.514, 3.936, 5.833], [8.072, 6.819, 2.807], [4.703, 0.26, 4.014], [10.012, 1.491, 6.313], [2.767, 7.768, 2.669], [0.859, 6.988, 7.208], [3.815, 3.163, 0.915]], "Sn": [[4.885, 6.32, 9.952], [3.594, 7.026, 5.587], [1.93, 5.098, 9.816], [5.208, 5.618, 2.645], [6.839, 8.524, 6.271], [10.361, 4.591, 1.732], [7.645, 0.629, 0.033], [7.22, 2.526, 3.361], [5.725, 8.969, 1.4], [5.097, 2.927, 9.155], [8.332, 9.91, 3.093], [8.422, 10.932, 8.285], [9.895, 1.385, 2.394], [5.585, 10.008, 9.567], [3.121, 10.773, 1.705], [7.169, 4.191, 0.398], [1.596, 1.562, 4.664], [1.519, 1.71, 8.363], [1.235, 2.088, 0.822], [10.108, 2.854, 9.671], [10.445, 7.102, 10.331], [7.657, 5.909, 8.284], [4.262, 0.679, 7.238], [11.047, 9.744, 0.961], [2.075, 4.792, 3.387]]}}, "run_times": ["melt and quench on the learned potential PET-MAD-S 1.6 (with VASP's single points, to correct its pressure), 6 runs (99 to 102 atoms): 2,480 to 4,377 s each on 16 vCPUs (AMD EPYC, Intel Xeon).", "r²SCAN+rVV10 relaxation in VASP, 6 runs (99 to 102 atoms): 420 to 1,459 s each on 16 vCPUs (AMD EPYC, Intel Xeon).", "r²SCAN response to a field in VASP, 4 runs (99 to 102 atoms): 1,864 to 3,329 s each on 16 vCPUs (AMD EPYC).", "r²SCAN+rVV10 force constants in VASP, 4 runs (99 to 102 atoms): 703 to 2,029 s each on 16 vCPUs (AMD EPYC, Intel Xeon).", "r²SCAN+rVV10 elastic constants in VASP, 6 runs (99 to 102 atoms): 1,181 to 3,018 s each on 16 vCPUs (AMD EPYC, Intel Xeon).", "HSE06 levels in VASP, 4 runs (99 to 102 atoms): 199 to 377 s each on 16 vCPUs (AMD EPYC).", "r²SCAN optical spectrum in VASP, 4 runs (99 to 102 atoms): 1,298 to 2,723 s each on 16 vCPUs (AMD EPYC, Intel Xeon)."]}